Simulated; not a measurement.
{"material": "amorphous La₀.₇Ca₀.₃O₁.₃₅ on 4H-SiC", "family": "amorphous insulators on GaN and silicon carbide", "design": {"channel": "4H-SiC", "host": "La", "guest": "Ca", "share": 0.3, "nitrogen": 0}, "what": "one periodic stack of amorphous La₀.₇Ca₀.₃O₁.₃₅ and 4H-SiC(0001), with two interfaces", "formula": "Ca11La26C120H24O62Si120", "method": "Quenched from the melt with the learned potential PET-MAD, and partly relaxed in r²SCAN with the channel's inner planes held. The barriers use this stack's line-up, HSE06 edges for the channel, and dielectric-dependent PBE0 edges for the vibrating glass. The channel is two mirrored halves, whose backs are capped with hydrogen and face each other across a gap.", "check_against_measurements": {"summary": "Barriers for holes were compared with 18 photoemission values from three groups, mostly of simple oxides on GaN. A change of insulator within one group's values was 0.63 eV off, against 1.03 eV for predicting no change, but among the metal oxides alone it was hardly better than predicting no change. Barriers for electrons failed the same check (1.6 eV off, no better than no change), and oxynitrides, the interface's own dipole and the other properties are unchecked.", "properties": {"barrier for holes": {"bar": "missed, with an error in a change of 0.63 eV, where 0.5 was allowed and predicting no change gives 1.03", "least_change_taken_as_resolved": "0.65 eV"}}, "failed": {"barrier for electrons": "an error in a change of 1.63 eV, against a bar of 0.50 and 1.60 for predicting no change"}}, "known_limit": "Against 12 measured cases on GaN and SiC, ten of this method's conduction edges were within about 0.8 eV, as often high as low. MgO's was about 3 eV too low, and that of an oxide of Al and Ti 1.5 eV too high. So a change in the barrier for electrons between insulators was no better than predicting none.", "caveats": ["By our own rule, a cell is partly crystallised if its cations' strongest Bragg peak is over half a perfect crystal's. Glassy ones have 0.15 to 0.4 of it, and some lie between.", "The hybrid's gaps of these glasses can miss those of real films by about 2 eV either way. Silica's is 9.9 eV against a measured 8.9 (Afanas'ev and Stesmans, 2000), and MgO's barriers on GaN are 2.3 eV for holes and 0.1 for electrons, against a measured 1.2 and 2.8 (Supardan and colleagues, 2019)."], "quench_ps": 13.8, "partly_crystallised": false, "strongest_bragg_peak_of_the_cations": 0.268, "barriers_ev": {"electrons": -0.458, "holes": 2.259}, "r2scan_gap_at_one_k_point_ev": 1.735, "largest_force_left_ev_angstrom": 0.448, "structure_from_learned_potential": {"lattice_angstrom": [[9.228, 5.328, 0.0], [-9.228, 5.328, 0.0], [0.0, 0.0, 48.011]], "sites_fractional": [["Si", 0.0035, 0.5012, 0.5706], ["Si", 0.1702, 0.8343, 0.5706], ["Si", 0.0041, 0.9987, 0.5647], ["Si", 0.1649, 0.3297, 0.5732], ["Si", 0.3342, 0.6657, 0.5732], ["Si", 0.336, 0.1656, 0.5735], ["Si", 0.4986, 0.4985, 0.5721], ["Si", 0.6727, 0.836, 0.5722], ["Si", 0.5045, 0.0003, 0.5718], ["Si", 0.669, 0.3281, 0.5691], ["Si", 0.8334, 0.6667, 0.571], ["Si", 0.8355, 0.1696, 0.5691], ["C", 0.1704, 0.6681, 0.5578], ["C", 0.3368, 0.0015, 0.5583], ["C", 0.1717, 0.1682, 0.5581], ["C", 0.3312, 0.4971, 0.5591], ["C", 0.503, 0.832, 0.559], ["C", 0.5002, 0.3321, 0.5585], ["C", 0.6665, 0.6666, 0.5583], ["C", 0.8363, 0.0008, 0.557], ["C", 0.6677, 0.1628, 0.556], ["C", 0.8352, 0.5006, 0.5575], ["C", 0.0013, 0.8303, 0.5568], ["C", 0.0037, 0.3345, 0.5574], ["Si", 0.1679, 0.667, 0.5187], ["Si", 0.3346, 0.0008, 0.5189], ["Si", 0.1684, 0.1679, 0.5183], ["Si", 0.3325, 0.4995, 0.5193], ["Si", 0.5001, 0.8326, 0.5193], ["Si", 0.4994, 0.3329, 0.519], ["Si", 0.6658, 0.6662, 0.5189], ["Si", 0.8331, 0.9998, 0.5176], ["Si", 0.6664, 0.1657, 0.5177], ["Si", 0.8336, 0.5002, 0.5184], ["Si", 0.0001, 0.8323, 0.5176], ["Si", 0.0012, 0.3342, 0.5184], ["C", 0.1667, 0.5, 0.5053], ["C", 0.3333, 0.8333, 0.5053], ["C", 0.1667, 1.0, 0.5053], ["C", 0.3333, 0.3333, 0.5053], ["C", 0.5, 0.6667, 0.5053], ["C", 0.5, 0.1667, 0.5053], ["C", 0.6667, 0.5, 0.5053], ["C", 0.8333, 0.8333, 0.5053], ["C", 0.6667, 1.0, 0.5053], ["C", 0.8333, 0.3333, 0.5053], ["C", 0.0, 0.6667, 0.5053], ["C", 0.0, 0.1667, 0.5053], ["Si", 0.1667, 0.5, 0.4659], ["Si", 0.3333, 0.8333, 0.4659], ["Si", 0.1667, 1.0, 0.4659], ["Si", 0.3333, 0.3333, 0.4659], ["Si", 0.5, 0.6667, 0.4659], ["Si", 0.5, 0.1667, 0.4659], ["Si", 0.6667, 0.5, 0.4659], ["Si", 0.8333, 0.8333, 0.4659], ["Si", 0.6667, 1.0, 0.4659], ["Si", 0.8333, 0.3333, 0.4659], ["Si", 0.0, 0.6667, 0.4659], ["Si", 0.0, 0.1667, 0.4659], ["C", 0.1667, 0.6667, 0.4528], ["C", 0.3333, 0.0, 0.4528], ["C", 0.1667, 0.1667, 0.4528], ["C", 0.3333, 0.5, 0.4528], ["C", 0.5, 0.8333, 0.4528], ["C", 0.5, 0.3333, 0.4528], ["C", 0.6667, 0.6667, 0.4528], ["C", 0.8333, 0.0, 0.4528], ["C", 0.6667, 0.1667, 0.4528], ["C", 0.8333, 0.5, 0.4528], ["C", 0.0, 0.8333, 0.4528], ["C", 0.0, 0.3333, 0.4528], ["Si", 0.1667, 0.6667, 0.4134], ["Si", 0.3333, 0.0, 0.4134], ["Si", 0.1667, 0.1667, 0.4134], ["Si", 0.3333, 0.5, 0.4134], ["Si", 0.5, 0.8333, 0.4134], ["Si", 0.5, 0.3333, 0.4134], ["Si", 0.6667, 0.6667, 0.4134], ["Si", 0.8333, 0.0, 0.4134], ["Si", 0.6667, 0.1667, 0.4134], ["Si", 0.8333, 0.5, 0.4134], ["Si", 0.0, 0.8333, 0.4134], ["Si", 0.0, 0.3333, 0.4134], ["C", 1.0, 0.5, 0.4005], ["C", 0.1667, 0.8333, 0.4005], ["C", 0.0, 0.0, 0.4005], ["C", 0.1667, 0.3333, 0.4005], ["C", 0.3333, 0.6667, 0.4005], ["C", 0.3333, 0.1667, 0.4005], ["C", 0.5, 0.5, 0.4005], ["C", 0.6667, 0.8333, 0.4005], ["C", 0.5, 1.0, 0.4005], ["C", 0.6667, 0.3333, 0.4005], ["C", 0.8333, 0.6667, 0.4005], ["C", 0.8333, 0.1667, 0.4005], ["Si", 1.0, 0.5, 0.361], ["Si", 0.1667, 0.8333, 0.361], ["Si", 0.0, 0.0, 0.361], ["Si", 0.1667, 0.3333, 0.361], ["Si", 0.3333, 0.6667, 0.361], ["Si", 0.3333, 0.1667, 0.361], ["Si", 0.5, 0.5, 0.361], ["Si", 0.6667, 0.8333, 0.361], ["Si", 0.5, 1.0, 0.361], ["Si", 0.6667, 0.3333, 0.361], ["Si", 0.8333, 0.6667, 0.361], ["Si", 0.8333, 0.1667, 0.361], ["C", 0.1667, 0.6667, 0.3479], ["C", 0.3333, 0.0, 0.3479], ["C", 0.1667, 0.1667, 0.3479], ["C", 0.3333, 0.5, 0.3479], ["C", 0.5, 0.8333, 0.3479], ["C", 0.5, 0.3333, 0.3479], ["C", 0.6667, 0.6667, 0.3479], ["C", 0.8333, 0.0, 0.3479], ["C", 0.6667, 0.1667, 0.3479], ["C", 0.8333, 0.5, 0.3479], ["C", 0.0, 0.8333, 0.3479], ["C", 0.0, 0.3333, 0.3479], ["H", 0.1667, 0.6667, 0.3256], ["H", 0.3333, 0.0, 0.3256], ["H", 0.1667, 0.1667, 0.3256], ["H", 0.3333, 0.5, 0.3256], ["H", 0.5, 0.8333, 0.3256], ["H", 0.5, 0.3333, 0.3256], ["H", 0.6667, 0.6667, 0.3256], ["H", 0.8333, 0.0, 0.3256], ["H", 0.6667, 0.1667, 0.3256], ["H", 0.8333, 0.5, 0.3256], ["H", 0.0, 0.8333, 0.3256], ["H", 0.0, 0.3333, 0.3256], ["Si", 0.0068, 0.4987, 0.0001], ["Si", 0.1592, 0.8229, 0.0008], ["Si", 0.004, 0.9966, 0.9997], ["Si", 0.1678, 0.3343, 0.9996], ["Si", 0.3381, 0.6701, 0.0006], ["Si", 0.3322, 0.1685, 0.0002], ["Si", 0.4986, 0.4993, 0.9984], ["Si", 0.6676, 0.8463, 0.9987], ["Si", 0.4892, 0.9975, 0.0007], ["Si", 0.6653, 0.3303, 0.9985], ["Si", 0.8305, 0.6697, 0.0001], ["Si", 0.8336, 0.1688, 0.0002], ["C", 0.169, 0.664, 0.0139], ["C", 0.3247, 0.9976, 0.0134], ["C", 0.1664, 0.1677, 0.013], ["C", 0.3341, 0.5001, 0.0127], ["C", 0.5003, 0.8372, 0.0135], ["C", 0.5017, 0.3345, 0.0124], ["C", 0.6632, 0.671, 0.0116], ["C", 0.8376, 0.003, 0.0125], ["C", 0.6632, 0.1645, 0.0125], ["C", 0.8347, 0.4999, 0.0111], ["C", 0.9974, 0.83, 0.0139], ["C", 0.001, 0.3324, 0.0134], ["Si", 0.1671, 0.6661, 0.0528], ["Si", 0.3316, 0.9996, 0.0526], ["Si", 0.1665, 0.1669, 0.0523], ["Si", 0.3336, 0.4999, 0.0522], ["Si", 0.5004, 0.834, 0.0526], ["Si", 0.5005, 0.3337, 0.0521], ["Si", 0.6657, 0.6677, 0.0517], ["Si", 0.8341, 0.0003, 0.0521], ["Si", 0.6659, 0.1664, 0.0522], ["Si", 0.8335, 0.4998, 0.0517], ["Si", 0.9995, 0.8329, 0.0528], ["Si", 0.0004, 0.3331, 0.0526], ["C", 0.1667, 0.5, 0.0654], ["C", 0.3333, 0.8333, 0.0654], ["C", 0.1667, 1.0, 0.0654], ["C", 0.3333, 0.3333, 0.0654], ["C", 0.5, 0.6667, 0.0654], ["C", 0.5, 0.1667, 0.0654], ["C", 0.6667, 0.5, 0.0654], ["C", 0.8333, 0.8333, 0.0654], ["C", 0.6667, 1.0, 0.0654], ["C", 0.8333, 0.3333, 0.0654], ["C", 0.0, 0.6667, 0.0654], ["C", 0.0, 0.1667, 0.0654], ["Si", 0.1667, 0.5, 0.1049], ["Si", 0.3333, 0.8333, 0.1049], ["Si", 0.1667, 1.0, 0.1049], ["Si", 0.3333, 0.3333, 0.1049], ["Si", 0.5, 0.6667, 0.1049], ["Si", 0.5, 0.1667, 0.1049], ["Si", 0.6667, 0.5, 0.1049], ["Si", 0.8333, 0.8333, 0.1049], ["Si", 0.6667, 1.0, 0.1049], ["Si", 0.8333, 0.3333, 0.1049], ["Si", 0.0, 0.6667, 0.1049], ["Si", 0.0, 0.1667, 0.1049], ["C", 0.1667, 0.6667, 0.118], ["C", 0.3333, 0.0, 0.118], ["C", 0.1667, 0.1667, 0.118], ["C", 0.3333, 0.5, 0.118], ["C", 0.5, 0.8333, 0.118], ["C", 0.5, 0.3333, 0.118], ["C", 0.6667, 0.6667, 0.118], ["C", 0.8333, 0.0, 0.118], ["C", 0.6667, 0.1667, 0.118], ["C", 0.8333, 0.5, 0.118], ["C", 0.0, 0.8333, 0.118], ["C", 0.0, 0.3333, 0.118], ["Si", 0.1667, 0.6667, 0.1573], ["Si", 0.3333, 0.0, 0.1573], ["Si", 0.1667, 0.1667, 0.1573], ["Si", 0.3333, 0.5, 0.1573], ["Si", 0.5, 0.8333, 0.1573], ["Si", 0.5, 0.3333, 0.1573], ["Si", 0.6667, 0.6667, 0.1573], ["Si", 0.8333, 0.0, 0.1573], ["Si", 0.6667, 0.1667, 0.1573], ["Si", 0.8333, 0.5, 0.1573], ["Si", 0.0, 0.8333, 0.1573], ["Si", 0.0, 0.3333, 0.1573], ["C", 1.0, 0.5, 0.1703], ["C", 0.1667, 0.8333, 0.1703], ["C", 0.0, 0.0, 0.1703], ["C", 0.1667, 0.3333, 0.1703], ["C", 0.3333, 0.6667, 0.1703], ["C", 0.3333, 0.1667, 0.1703], ["C", 0.5, 0.5, 0.1703], ["C", 0.6667, 0.8333, 0.1703], ["C", 0.5, 1.0, 0.1703], ["C", 0.6667, 0.3333, 0.1703], ["C", 0.8333, 0.6667, 0.1703], ["C", 0.8333, 0.1667, 0.1703], ["Si", 1.0, 0.5, 0.2098], ["Si", 0.1667, 0.8333, 0.2098], ["Si", 0.0, 0.0, 0.2098], ["Si", 0.1667, 0.3333, 0.2098], ["Si", 0.3333, 0.6667, 0.2098], ["Si", 0.3333, 0.1667, 0.2098], ["Si", 0.5, 0.5, 0.2098], ["Si", 0.6667, 0.8333, 0.2098], ["Si", 0.5, 1.0, 0.2098], ["Si", 0.6667, 0.3333, 0.2098], ["Si", 0.8333, 0.6667, 0.2098], ["Si", 0.8333, 0.1667, 0.2098], ["C", 0.1667, 0.6667, 0.2229], ["C", 0.3333, 0.0, 0.2229], ["C", 0.1667, 0.1667, 0.2229], ["C", 0.3333, 0.5, 0.2229], ["C", 0.5, 0.8333, 0.2229], ["C", 0.5, 0.3333, 0.2229], ["C", 0.6667, 0.6667, 0.2229], ["C", 0.8333, 0.0, 0.2229], ["C", 0.6667, 0.1667, 0.2229], ["C", 0.8333, 0.5, 0.2229], ["C", 0.0, 0.8333, 0.2229], ["C", 0.0, 0.3333, 0.2229], ["H", 0.1667, 0.6667, 0.2452], ["H", 0.3333, 0.0, 0.2452], ["H", 0.1667, 0.1667, 0.2452], ["H", 0.3333, 0.5, 0.2452], ["H", 0.5, 0.8333, 0.2452], ["H", 0.5, 0.3333, 0.2452], ["H", 0.6667, 0.6667, 0.2452], ["H", 0.8333, 0.0, 0.2452], ["H", 0.6667, 0.1667, 0.2452], ["H", 0.8333, 0.5, 0.2452], ["H", 0.0, 0.8333, 0.2452], ["H", 0.0, 0.3333, 0.2452], ["La", 0.4212, 0.207, 0.7989], ["O", 0.8582, 0.4533, 0.6549], ["O", 0.8753, 0.1518, 0.9055], ["La", 0.7634, 0.0519, 0.8124], ["La", 0.0883, 0.43, 0.6428], ["La", 0.3303, 0.9684, 0.6394], ["La", 0.7807, 0.4456, 0.7572], ["O", 0.1634, 0.8385, 0.6041], ["O", 0.6688, 0.8762, 0.9647], ["O", 0.1488, 0.7801, 0.668], ["O", 0.5762, 0.904, 0.88], ["O", 0.7077, 0.3749, 0.9019], ["O", 0.8788, 0.9493, 0.8396], ["O", 0.0607, 0.5858, 0.906], ["O", 0.5362, 0.2455, 0.6564], ["O", 0.3914, 0.402, 0.899], ["La", 0.704, 0.1837, 0.6387], ["Ca", 0.434, 0.7439, 0.8443], ["O", 0.8342, 0.1764, 0.9662], ["O", 0.3486, 0.6774, 0.9664], ["O", 0.1042, 0.3618, 0.8564], ["La", 0.2211, 0.5299, 0.9356], ["O", 0.8233, 0.6747, 0.9659], ["Ca", 0.8277, 0.0482, 0.697], ["O", 0.8737, 0.6153, 0.8522], ["Ca", 0.5271, 0.9716, 0.7602], ["La", 0.3585, 0.3084, 0.6506], ["O", 0.5102, 0.954, 0.6669], ["Ca", 0.9339, 0.0518, 0.6218], ["O", 0.8401, 0.1683, 0.6026], ["La", 0.441, 0.7754, 0.7021], ["O", 0.6547, 0.0524, 0.7213], ["La", 0.7519, 0.7773, 0.7371], ["O", 0.5681, 0.5233, 0.6608], ["La", 0.1192, 0.8758, 0.7074], ["La", 0.5074, 0.1394, 0.7031], ["O", 0.9786, 0.9985, 0.7252], ["O", 0.3257, 0.1622, 0.6075], ["La", 0.6248, 0.4998, 0.8707], ["O", 0.6728, 0.3098, 0.602], ["O", 0.266, 0.844, 0.852], ["Ca", 0.9959, 0.1467, 0.9433], ["O", 0.5852, 0.6381, 0.8321], ["La", 0.8989, 0.345, 0.8799], ["La", 0.8075, 0.924, 0.8832], ["Ca", 0.7445, 0.5183, 0.6873], ["O", 0.8393, 0.912, 0.7807], ["O", 0.1683, 0.3392, 0.965], ["La", 0.2222, 0.9774, 0.9388], ["O", 0.0208, 0.9891, 0.9659], ["O", 0.8384, 0.6749, 0.6047], ["O", 0.6661, 0.3247, 0.9638], ["O", 0.3349, 0.6617, 0.6071], ["La", 0.5212, 0.6947, 0.6391], ["O", 0.012, 0.5042, 0.6041], ["O", 0.4389, 0.0881, 0.9108], ["O", 0.7545, 0.6955, 0.9015], ["O", 0.4623, 0.9908, 0.967], ["La", 0.6347, 0.072, 0.9364], ["O", 0.3102, 0.3252, 0.7806], ["La", 0.8655, 0.5265, 0.9395], ["O", 0.5071, 0.9268, 0.81], ["La", 0.0712, 0.1092, 0.7683], ["La", 0.8389, 0.733, 0.8111], ["O", 0.6672, 0.8056, 0.6923], ["O", 0.6056, 0.2143, 0.7752], ["La", 0.046, 0.4428, 0.813], ["Ca", 0.0027, 0.6695, 0.632], ["O", 0.886, 0.6676, 0.7224], ["O", 0.6395, 0.3653, 0.7205], ["O", 0.9291, 0.1796, 0.658], ["Ca", 0.6527, 0.6932, 0.9432], ["Ca", 0.6786, 0.4754, 0.627], ["O", 0.6999, 0.8546, 0.6059], ["O", 0.0897, 0.0041, 0.8958], ["O", 0.2688, 0.0911, 0.6795], ["O", 0.3399, 0.9096, 0.7272], ["O", 0.2778, 0.6148, 0.808], ["La", 0.495, 0.068, 0.8654], ["O", 0.4962, 0.4945, 0.9641], ["O", 0.1404, 0.7937, 0.9672], ["O", 0.0253, 0.4951, 0.9657], ["La", 0.4521, 0.5744, 0.7856], ["O", 0.1499, 0.3064, 0.6073], ["O", 0.7503, 0.2136, 0.8445], ["La", 0.2201, 0.234, 0.8709], ["O", 0.6827, 0.5822, 0.7747], ["O", 0.4979, 0.4984, 0.6061], ["Ca", 0.2292, 0.8085, 0.8033], ["O", 0.3314, 0.173, 0.966], ["O", 0.2047, 0.0026, 0.7891], ["Ca", 0.4895, 0.3212, 0.9346], ["O", 0.9866, 0.6122, 0.7944], ["O", 0.5066, 0.7372, 0.7486], ["O", 0.4239, 0.2446, 0.8486], ["O", 0.3072, 0.5439, 0.6656], ["La", 0.061, 0.7693, 0.8776], ["O", 0.5113, 0.0057, 0.6055], ["O", 0.9599, 0.2387, 0.7873]]}, "structure_after_r2scan": {"lattice_angstrom": [[9.228, 5.328, 0.0], [-9.228, 5.328, 0.0], [0.0, 0.0, 48.011]], "sites_fractional": [["Si", 0.002, 0.5029, 0.5703], ["Si", 0.171, 0.836, 0.5705], ["Si", 0.003, 0.9989, 0.5609], ["Si", 0.1635, 0.3304, 0.5729], ["Si", 0.3327, 0.6658, 0.5724], ["Si", 0.3348, 0.1657, 0.5731], ["Si", 0.4982, 0.4984, 0.5725], ["Si", 0.6696, 0.8347, 0.5722], ["Si", 0.5008, 0.9996, 0.5712], ["Si", 0.6688, 0.3284, 0.5699], ["Si", 0.8304, 0.6651, 0.5714], ["Si", 0.8355, 0.172, 0.5691], ["C", 0.1692, 0.6692, 0.5576], ["C", 0.3353, 0.0022, 0.5578], ["C", 0.1698, 0.1679, 0.5579], ["C", 0.331, 0.4969, 0.5591], ["C", 0.5018, 0.8326, 0.5587], ["C", 0.5001, 0.3324, 0.5588], ["C", 0.6652, 0.6666, 0.5585], ["C", 0.8354, 0.0012, 0.5574], ["C", 0.6666, 0.1631, 0.5564], ["C", 0.8335, 0.5006, 0.5575], ["C", 1.0, 0.8302, 0.5572], ["C", 0.0029, 0.3359, 0.5574], ["Si", 0.1679, 0.6673, 0.5186], ["Si", 0.3345, 0.0008, 0.5187], ["Si", 0.1686, 0.1683, 0.5177], ["Si", 0.3325, 0.4996, 0.5194], ["Si", 0.4999, 0.8325, 0.5191], ["Si", 0.4999, 0.3329, 0.5192], ["Si", 0.6652, 0.6658, 0.519], ["Si", 0.8324, 0.9998, 0.5173], ["Si", 0.6663, 0.1661, 0.518], ["Si", 0.8328, 0.4999, 0.5186], ["Si", 0.9997, 0.8314, 0.5173], ["Si", 0.0011, 0.3348, 0.5184], ["C", 0.1667, 0.5, 0.5053], ["C", 0.3333, 0.8333, 0.5053], ["C", 0.1667, 1.0, 0.5053], ["C", 0.3333, 0.3333, 0.5053], ["C", 0.5, 0.6667, 0.5053], ["C", 0.5, 0.1667, 0.5053], ["C", 0.6667, 0.5, 0.5053], ["C", 0.8333, 0.8333, 0.5053], ["C", 0.6667, 1.0, 0.5053], ["C", 0.8333, 0.3333, 0.5053], ["C", 0.0, 0.6667, 0.5053], ["C", 0.0, 0.1667, 0.5053], ["Si", 0.1667, 0.5, 0.4659], ["Si", 0.3333, 0.8333, 0.4659], ["Si", 0.1667, 1.0, 0.4659], ["Si", 0.3333, 0.3333, 0.4659], ["Si", 0.5, 0.6667, 0.4659], ["Si", 0.5, 0.1667, 0.4659], ["Si", 0.6667, 0.5, 0.4659], ["Si", 0.8333, 0.8333, 0.4659], ["Si", 0.6667, 1.0, 0.4659], ["Si", 0.8333, 0.3333, 0.4659], ["Si", 0.0, 0.6667, 0.4659], ["Si", 0.0, 0.1667, 0.4659], ["C", 0.1667, 0.6667, 0.4528], ["C", 0.3333, 0.0, 0.4528], ["C", 0.1667, 0.1667, 0.4528], ["C", 0.3333, 0.5, 0.4528], ["C", 0.5, 0.8333, 0.4528], ["C", 0.5, 0.3333, 0.4528], ["C", 0.6667, 0.6667, 0.4528], ["C", 0.8333, 0.0, 0.4528], ["C", 0.6667, 0.1667, 0.4528], ["C", 0.8333, 0.5, 0.4528], ["C", 0.0, 0.8333, 0.4528], ["C", 0.0, 0.3333, 0.4528], ["Si", 0.1667, 0.6667, 0.4134], ["Si", 0.3333, 0.0, 0.4134], ["Si", 0.1667, 0.1667, 0.4134], ["Si", 0.3333, 0.5, 0.4134], ["Si", 0.5, 0.8333, 0.4134], ["Si", 0.5, 0.3333, 0.4134], ["Si", 0.6667, 0.6667, 0.4134], ["Si", 0.8333, 0.0, 0.4134], ["Si", 0.6667, 0.1667, 0.4134], ["Si", 0.8333, 0.5, 0.4134], ["Si", 0.0, 0.8333, 0.4134], ["Si", 0.0, 0.3333, 0.4134], ["C", 1.0, 0.5, 0.4005], ["C", 0.1667, 0.8333, 0.4005], ["C", 0.0, 0.0, 0.4005], ["C", 0.1667, 0.3333, 0.4005], ["C", 0.3333, 0.6667, 0.4005], ["C", 0.3333, 0.1667, 0.4005], ["C", 0.5, 0.5, 0.4005], ["C", 0.6667, 0.8333, 0.4005], ["C", 0.5, 1.0, 0.4005], ["C", 0.6667, 0.3333, 0.4005], ["C", 0.8333, 0.6667, 0.4005], ["C", 0.8333, 0.1667, 0.4005], ["Si", 1.0, 0.5, 0.361], ["Si", 0.1667, 0.8333, 0.361], ["Si", 0.0, 0.0, 0.361], ["Si", 0.1667, 0.3333, 0.361], ["Si", 0.3333, 0.6667, 0.361], ["Si", 0.3333, 0.1667, 0.361], ["Si", 0.5, 0.5, 0.361], ["Si", 0.6667, 0.8333, 0.361], ["Si", 0.5, 1.0, 0.361], ["Si", 0.6667, 0.3333, 0.361], ["Si", 0.8333, 0.6667, 0.361], ["Si", 0.8333, 0.1667, 0.361], ["C", 0.1667, 0.6667, 0.3479], ["C", 0.3333, 0.0, 0.3479], ["C", 0.1667, 0.1667, 0.3479], ["C", 0.3333, 0.5, 0.3479], ["C", 0.5, 0.8333, 0.3479], ["C", 0.5, 0.3333, 0.3479], ["C", 0.6667, 0.6667, 0.3479], ["C", 0.8333, 0.0, 0.3479], ["C", 0.6667, 0.1667, 0.3479], ["C", 0.8333, 0.5, 0.3479], ["C", 0.0, 0.8333, 0.3479], ["C", 0.0, 0.3333, 0.3479], ["H", 0.1667, 0.6667, 0.3256], ["H", 0.3333, 0.0, 0.3256], ["H", 0.1667, 0.1667, 0.3256], ["H", 0.3333, 0.5, 0.3256], ["H", 0.5, 0.8333, 0.3256], ["H", 0.5, 0.3333, 0.3256], ["H", 0.6667, 0.6667, 0.3256], ["H", 0.8333, 0.0, 0.3256], ["H", 0.6667, 0.1667, 0.3256], ["H", 0.8333, 0.5, 0.3256], ["H", 0.0, 0.8333, 0.3256], ["H", 0.0, 0.3333, 0.3256], ["Si", 0.0063, 0.4976, 0.0001], ["Si", 0.1567, 0.8205, 0.0007], ["Si", 0.0044, 0.9977, 0.0001], ["Si", 0.1669, 0.333, 0.0012], ["Si", 0.3388, 0.6678, 0.0003], ["Si", 0.332, 0.1679, 0.0011], ["Si", 0.4965, 0.4965, 0.9994], ["Si", 0.6679, 0.8489, 0.9998], ["Si", 0.4868, 0.9938, 0.0009], ["Si", 0.6649, 0.3295, 0.9984], ["Si", 0.8282, 0.672, 0.9997], ["Si", 0.8385, 0.1691, 0.0003], ["C", 0.1694, 0.6631, 0.0135], ["C", 0.3234, 0.9961, 0.0134], ["C", 0.1667, 0.1671, 0.0137], ["C", 0.3336, 0.4992, 0.0134], ["C", 0.4985, 0.8354, 0.014], ["C", 0.5021, 0.3331, 0.0129], ["C", 0.6616, 0.6709, 0.0118], ["C", 0.839, 0.0034, 0.0132], ["C", 0.6641, 0.163, 0.0118], ["C", 0.8341, 0.501, 0.0105], ["C", 0.9963, 0.8297, 0.0138], ["C", 0.0009, 0.3332, 0.0141], ["Si", 0.1674, 0.6659, 0.0526], ["Si", 0.331, 0.9989, 0.0526], ["Si", 0.1664, 0.1666, 0.0527], ["Si", 0.3335, 0.4998, 0.0525], ["Si", 0.4997, 0.8334, 0.0528], ["Si", 0.5007, 0.3334, 0.0523], ["Si", 0.6655, 0.6678, 0.0518], ["Si", 0.8346, 0.0005, 0.0524], ["Si", 0.6659, 0.1659, 0.0519], ["Si", 0.8335, 0.5002, 0.0516], ["Si", 0.9992, 0.8327, 0.0527], ["Si", 0.0003, 0.3332, 0.0529], ["C", 0.1667, 0.5, 0.0654], ["C", 0.3333, 0.8333, 0.0654], ["C", 0.1667, 1.0, 0.0654], ["C", 0.3333, 0.3333, 0.0654], ["C", 0.5, 0.6667, 0.0654], ["C", 0.5, 0.1667, 0.0654], ["C", 0.6667, 0.5, 0.0654], ["C", 0.8333, 0.8333, 0.0654], ["C", 0.6667, 1.0, 0.0654], ["C", 0.8333, 0.3333, 0.0654], ["C", 0.0, 0.6667, 0.0654], ["C", 0.0, 0.1667, 0.0654], ["Si", 0.1667, 0.5, 0.1049], ["Si", 0.3333, 0.8333, 0.1049], ["Si", 0.1667, 1.0, 0.1049], ["Si", 0.3333, 0.3333, 0.1049], ["Si", 0.5, 0.6667, 0.1049], ["Si", 0.5, 0.1667, 0.1049], ["Si", 0.6667, 0.5, 0.1049], ["Si", 0.8333, 0.8333, 0.1049], ["Si", 0.6667, 1.0, 0.1049], ["Si", 0.8333, 0.3333, 0.1049], ["Si", 0.0, 0.6667, 0.1049], ["Si", 0.0, 0.1667, 0.1049], ["C", 0.1667, 0.6667, 0.118], ["C", 0.3333, 0.0, 0.118], ["C", 0.1667, 0.1667, 0.118], ["C", 0.3333, 0.5, 0.118], ["C", 0.5, 0.8333, 0.118], ["C", 0.5, 0.3333, 0.118], ["C", 0.6667, 0.6667, 0.118], ["C", 0.8333, 0.0, 0.118], ["C", 0.6667, 0.1667, 0.118], ["C", 0.8333, 0.5, 0.118], ["C", 0.0, 0.8333, 0.118], ["C", 0.0, 0.3333, 0.118], ["Si", 0.1667, 0.6667, 0.1573], ["Si", 0.3333, 0.0, 0.1573], ["Si", 0.1667, 0.1667, 0.1573], ["Si", 0.3333, 0.5, 0.1573], ["Si", 0.5, 0.8333, 0.1573], ["Si", 0.5, 0.3333, 0.1573], ["Si", 0.6667, 0.6667, 0.1573], ["Si", 0.8333, 0.0, 0.1573], ["Si", 0.6667, 0.1667, 0.1573], ["Si", 0.8333, 0.5, 0.1573], ["Si", 0.0, 0.8333, 0.1573], ["Si", 0.0, 0.3333, 0.1573], ["C", 1.0, 0.5, 0.1703], ["C", 0.1667, 0.8333, 0.1703], ["C", 0.0, 0.0, 0.1703], ["C", 0.1667, 0.3333, 0.1703], ["C", 0.3333, 0.6667, 0.1703], ["C", 0.3333, 0.1667, 0.1703], ["C", 0.5, 0.5, 0.1703], ["C", 0.6667, 0.8333, 0.1703], ["C", 0.5, 1.0, 0.1703], ["C", 0.6667, 0.3333, 0.1703], ["C", 0.8333, 0.6667, 0.1703], ["C", 0.8333, 0.1667, 0.1703], ["Si", 1.0, 0.5, 0.2098], ["Si", 0.1667, 0.8333, 0.2098], ["Si", 0.0, 0.0, 0.2098], ["Si", 0.1667, 0.3333, 0.2098], ["Si", 0.3333, 0.6667, 0.2098], ["Si", 0.3333, 0.1667, 0.2098], ["Si", 0.5, 0.5, 0.2098], ["Si", 0.6667, 0.8333, 0.2098], ["Si", 0.5, 1.0, 0.2098], ["Si", 0.6667, 0.3333, 0.2098], ["Si", 0.8333, 0.6667, 0.2098], ["Si", 0.8333, 0.1667, 0.2098], ["C", 0.1667, 0.6667, 0.2229], ["C", 0.3333, 0.0, 0.2229], ["C", 0.1667, 0.1667, 0.2229], ["C", 0.3333, 0.5, 0.2229], ["C", 0.5, 0.8333, 0.2229], ["C", 0.5, 0.3333, 0.2229], ["C", 0.6667, 0.6667, 0.2229], ["C", 0.8333, 0.0, 0.2229], ["C", 0.6667, 0.1667, 0.2229], ["C", 0.8333, 0.5, 0.2229], ["C", 0.0, 0.8333, 0.2229], ["C", 0.0, 0.3333, 0.2229], ["H", 0.1667, 0.6667, 0.2452], ["H", 0.3333, 0.0, 0.2452], ["H", 0.1667, 0.1667, 0.2452], ["H", 0.3333, 0.5, 0.2452], ["H", 0.5, 0.8333, 0.2452], ["H", 0.5, 0.3333, 0.2452], ["H", 0.6667, 0.6667, 0.2452], ["H", 0.8333, 0.0, 0.2452], ["H", 0.6667, 0.1667, 0.2452], ["H", 0.8333, 0.5, 0.2452], ["H", 0.0, 0.8333, 0.2452], ["H", 0.0, 0.3333, 0.2452], ["La", 0.4243, 0.2313, 0.7987], ["O", 0.8694, 0.4786, 0.6579], ["O", 0.8629, 0.1444, 0.9065], ["La", 0.7663, 0.0946, 0.818], ["La", 0.058, 0.4093, 0.641], ["La", 0.3195, 0.9863, 0.64], ["La", 0.7906, 0.4916, 0.7574], ["O", 0.166, 0.8463, 0.6041], ["O", 0.6688, 0.886, 0.9665], ["O", 0.1001, 0.8355, 0.6673], ["O", 0.6349, 0.9869, 0.8636], ["O", 0.7019, 0.4004, 0.9003], ["O", 0.9306, 0.0327, 0.8437], ["O", 0.0525, 0.5882, 0.9052], ["O", 0.534, 0.2352, 0.6557], ["O", 0.266, 0.3319, 0.9093], ["La", 0.6814, 0.1527, 0.6369], ["Ca", 0.4505, 0.7896, 0.8431], ["O", 0.8524, 0.1805, 0.9663], ["O", 0.3574, 0.6705, 0.9661], ["O", 0.0951, 0.3828, 0.8577], ["La", 0.2195, 0.5124, 0.9359], ["O", 0.8159, 0.6807, 0.9653], ["Ca", 0.8516, 0.0847, 0.699], ["O", 0.8607, 0.7158, 0.8611], ["Ca", 0.5453, 0.0214, 0.7595], ["La", 0.3542, 0.3334, 0.6489], ["O", 0.4843, 0.9163, 0.6604], ["Ca", 0.9301, 0.0423, 0.6208], ["O", 0.8434, 0.17, 0.6027], ["La", 0.4753, 0.8338, 0.7045], ["O", 0.6531, 0.0817, 0.7157], ["La", 0.77, 0.8202, 0.742], ["O", 0.5747, 0.5404, 0.6618], ["La", 0.1334, 0.9314, 0.7099], ["La", 0.5201, 0.2069, 0.7043], ["O", 0.9932, 0.0455, 0.7304], ["O", 0.32, 0.1624, 0.6071], ["La", 0.617, 0.5265, 0.8684], ["O", 0.6765, 0.3112, 0.6029], ["O", 0.2913, 0.8821, 0.8531], ["Ca", 0.0177, 0.1527, 0.9403], ["O", 0.5935, 0.6807, 0.8317], ["La", 0.8911, 0.3464, 0.8829], ["La", 0.8004, 0.9191, 0.8826], ["Ca", 0.7855, 0.5984, 0.6874], ["O", 0.8393, 0.9609, 0.7854], ["O", 0.1672, 0.3365, 0.967], ["La", 0.225, 0.9792, 0.9403], ["O", 0.025, 0.9942, 0.9665], ["O", 0.8358, 0.6733, 0.605], ["O", 0.6647, 0.3227, 0.9633], ["O", 0.332, 0.6639, 0.606], ["La", 0.5049, 0.6998, 0.6381], ["O", 0.0081, 0.5091, 0.6038], ["O", 0.4445, 0.0898, 0.9114], ["O", 0.6232, 0.6831, 0.8995], ["O", 0.4561, 0.9828, 0.9672], ["La", 0.6456, 0.0899, 0.9408], ["O", 0.3172, 0.3578, 0.7829], ["La", 0.869, 0.5357, 0.9416], ["O", 0.5101, 0.9919, 0.8081], ["La", 0.0743, 0.1583, 0.773], ["La", 0.8569, 0.7855, 0.8135], ["O", 0.6965, 0.842, 0.6979], ["O", 0.5944, 0.2539, 0.7681], ["La", 0.0472, 0.4795, 0.8167], ["Ca", 0.0051, 0.679, 0.6315], ["O", 0.9083, 0.713, 0.7288], ["O", 0.6691, 0.4332, 0.7186], ["O", 0.9121, 0.1616, 0.6565], ["Ca", 0.6259, 0.6942, 0.946], ["Ca", 0.6808, 0.4715, 0.6296], ["O", 0.6947, 0.8558, 0.606], ["O", 0.0754, 0.9885, 0.8981], ["O", 0.2847, 0.1425, 0.6846], ["O", 0.3549, 0.9555, 0.7277], ["O", 0.2863, 0.6519, 0.8096], ["La", 0.5037, 0.1152, 0.8659], ["O", 0.4911, 0.4871, 0.9653], ["O", 0.133, 0.7884, 0.967], ["O", 0.0211, 0.4906, 0.9657], ["La", 0.4604, 0.6087, 0.7868], ["O", 0.1467, 0.3017, 0.6068], ["O", 0.7772, 0.2995, 0.8412], ["La", 0.1727, 0.2178, 0.8682], ["O", 0.6966, 0.6235, 0.7782], ["O", 0.4979, 0.4981, 0.6066], ["Ca", 0.2425, 0.849, 0.804], ["O", 0.3356, 0.1737, 0.9669], ["O", 0.1972, 0.0359, 0.7931], ["Ca", 0.4751, 0.3238, 0.9344], ["O", 0.9995, 0.6663, 0.8049], ["O", 0.5256, 0.7815, 0.7518], ["O", 0.4179, 0.2776, 0.8498], ["O", 0.2834, 0.5045, 0.6602], ["La", 0.0844, 0.7886, 0.8784], ["O", 0.4996, 0.0037, 0.6049], ["O", 0.957, 0.285, 0.7886]]}, "definitions": "The barrier for holes is the channel's valence edge less the insulator's, and that for electrons is the insulator's conduction edge less the channel's. By our own rule, the glass's valence edge passes over one filled level for every 20 anions, which in oxides usually puts it 0.2 to 0.7 eV under the highest, and with nitrogen can put it further. Its conduction edge passes over up to as many empty levels that are spread over fewer than ten atoms.", "run_times": ["r²SCAN and HSE06 on the channel's crystal (8 atoms): 8 s on 16 vCPUs (Intel Xeon).", "melt, quench and vibrations of the glass with PET-MAD, 6 runs (94 atoms): 1,163 to 2,725 s each on 4 vCPUs (AMD EPYC, Intel Xeon).", "r²SCAN relaxation of the glass in the DFT code, 6 runs (94 atoms): 136 to 873 s each on 16 vCPUs (AMD EPYC, Intel Xeon).", "levels of the glass in the DFT code, once with HSE06 and twice with dielectric-dependent PBE0, 6 runs (94 atoms): 455 to 808 s each on 16 vCPUs (AMD EPYC, Intel Xeon).", "melt and quench of the insulator on the channel with PET-MAD, 10 runs (267 atoms): 797 to 1,412 s each on 16 vCPUs (AMD EPYC, Intel Xeon).", "r²SCAN relaxation of the stack in the DFT code, 10 runs (363 atoms): 233 to 572 s each on 16 vCPUs (AMD EPYC, Intel Xeon)."]}